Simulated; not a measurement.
{"property": "capture of carriers at a defect's level", "host": "wurtzite GaN", "formula": "GaN", "space_group": "P6_3mc", "defect": "Li on a site of Ga next to Zn on a site of Ga", "symbol": "Li_Ga–Zn_Ga", "level": "(-1/-2)", "series": ["Capture at the levels of Li_Ga–Zn_Ga in wurtzite GaN", "Capture at the (-1/-2) level of Li_Ga in wurtzite GaN, alone and with a neighbouring defect", "Capture at the (-1/-2) level of Zn_Ga in wurtzite GaN, alone and with a neighbouring defect"], "method": "Every value is calculated by DFT, and not measured, in our plane-wave PAW DFT code. Each is under its method's name: the screened hybrid HSE06; DD-r²SCAN, which is r²SCAN with a share of 1/ε∞ = 0.184 of unscreened exact exchange; the middle-range hybrid HISS; or plain r²SCAN, whose gap is too narrow. The cell has 156 sites, on r²SCAN's lattice, with one mean-value k-point and smooth cutoffs centred on 480 eV (HSE06 and HISS) and 510 eV (DD-r²SCAN and r²SCAN). Each charge's start came from a search of many sites, shapes and spins in r²SCAN and HSE06, on an earlier build. HSE06 relaxed those starts. To find two states that a downhill path joins, one charge's structure is then given the other charge and relaxed. Each method relaxed both states at those spins, and followed each along the line through the minima, with closed shells kept unpolarised. Lower electronic states were searched for at both minima's structures, and not at the other points. The points take a looser SCF tolerance than the default, which moved a test's energy by under 0.2 meV. Where the carrier leaves its orbital on the defect, the difference of the two curves is extended as a straight line. Levels have Kumagai and Oba's correction (Phys. Rev. B 89, 195205), and count from that method's own band edges. The ions beyond the cell are added, as a second vibration that a point charge displaces, to the relaxation energies, Huang–Rhys factors, light, barriers and cross-sections. Cross-sections follow Alkauskas, Yan and Van de Walle (Phys. Rev. B 90, 075202), on each method's anharmonic curves. All take HSE06's electron–phonon coupling with the bands within 26 meV of the edge, uncorrected for the cell's charge, and a point charge's Sommerfeld factor at HSE06's harmonic mean mass. That analysis is by our own code. There is no spin–orbit coupling, dispersion term, vibrational entropy or narrowing of the gap by vibrations.", "lab_check": {"result": "This kind missed most of the marks that were set before it was compared with measurements. Only its levels passed. The figures are HSE06's, mostly for Si, Ge and GaN, and no gate oxide or silicon nitride was checked.", "levels": "Passed in HSE06 and DD-r²SCAN, and missed in the other two. 55 of 57 were found, and missed by 0.13 eV on average (10% of the gap), and by up to 0.67. DD-r²SCAN's missed by 0.13, HISS's by 0.18 and r²SCAN's by 0.28. Differences within a host missed by 0.14 eV, which is 90% of their mean size, though those over 0.2 eV had the right sign in 93% of pairs. The only three in oxides (Ga₂O₃ and ZnO) were all about 0.4 eV too shallow (34 to 71% of their depth). HSE06's gaps of GaN and AlN are 8% too narrow, and the other hybrids' 5 to 16% too wide. Oxides' gaps may be further off.", "relaxation_energies": "Missed. 20 were too large by 0.17 eV on average (53% of the measured mean), as an offset and not a factor, and the other hybrids' were larger still. In GaN about 0.07 eV of that comes from how the measured ones are defined. Changes within a host were good to 28%, and those over 0.1 eV had the right sign in 96% of pairs. Ten phonon energies were 37% too low, largely as they leave out the ions beyond the cell.", "light": "Missed. All 16 energies were too low, by 0.45 eV on average (17%; DD-r²SCAN's missed by 12% and HISS's by 11%) and by up to 1.3 in ZnO, though changes over 0.2 eV within a host all had the right sign. Ten widths in GaN were within 11% on average, but their order was unreliable.", "cross_sections": "Missed badly. 30 of 44 got a value. The 16 that release under three times their relaxation energy were off by a median factor of 10, and by up to 10⁵. The other 14 were off by a median factor of about 6,000, and by up to 10¹⁰ or more, nearly all too low, as were all 7 at attractive centres.", "barriers": "Missed. The cross-sections' own had a value for only 11, which missed by 0.02 eV on average, or as much as their size. Of the 16 classical barriers on the curves, 8 were under 0.1 eV, and the rest were 0.12 to 2.3 eV. So a high barrier or a small cross-section here doesn't show that the real capture is slow."}, "known_error": "A random sample, of 69 levels of 25 defects, was repeated in HSE06 in a cell about twice as large, at one k-point. In gaps over 2 eV the levels moved by 0.3% of the gap on average, the relaxation energies by 1.5% of their mean and the barriers by 5% of theirs. In narrower gaps those were 1.3%, 7% and 27%, the last mostly in a few cases. Cross-sections typically moved under twofold, but at worst by over 10⁵ (in Ge). By the later, fuller set of those repeats, about one in nine distances between the minima, and one in seven Huang–Rhys factors, moved by 10% or more. Searching 26 crossings in all coordinates changed their barriers by about 20% of their mean, and lowered 5 by over 0.1 eV. In a small cell, VASP's HSE06 repeated 172 sums of the two relaxation energies to 0.3% of their mean in the wider gaps, and to 0.5% in the narrower. In one more it ended in another electronic state, and was 55% higher. A barrier that rests on an extended curve is rough. Searching 61 defects again, with three times the random moves, found a lower state at 7 of their 183 stable charges (4%).", "definitions": "Q is the mass-weighted distance along the straight line from the higher charge's minimum (x = 0) to the lower's (x = 1). A charge's relaxation energy is its energy at the other's structure above its own minimum. Its phonon energy is from the cell's curvature along Q about that minimum, and its Huang–Rhys factor counts the phonons in its relaxation. A barrier on the curves is the least classical energy at which the two states meet, with the carrier at its band's edge. Tunnelling or a crossing off the line can make a real activation energy far lower, and a repulsive centre's field adds to it. Marcus's is (released − λ)²/4λ, for the mean relaxation energy λ, where the two are within twofold. A capture is inverted if it releases more than the final charge's relaxation energy. Light's energies are vertical ones, between the level and that band's edge. They're given where they lie in the gap and both charges keep the carrier on the defect, and don't show that it glows. A width is at half height, for a Gaussian. It takes one vibration along the line for all those in the cell, and so is narrower than they would give wherever soft and stiff ones both take part. A cross-section is for direct capture by many phonons alone, into one final structure, and is the coefficient over √(3kT/m), with the density-of-states mass. It leaves out capture through excited or hydrogen-like states, other vibrations, Auger capture and light, so a real one can be far larger. The carrier is taken to be in its band, though many oxides trap holes by themselves. A host's atom between the sites, with an empty site beside it, has sometimes just swung aside by about 1 Å, with its bonds whole. A small v is a vacancy.", "notes_with_values_in_HSE06_unless_they_name_another_method": ["Some of these results are doubtful; see the notes after them."], "band_gap_eV": {"HSE06": 3.21, "DD-r²SCAN": 3.69, "HISS": 4.06, "r²SCAN": 2.36}, "level_above_valence_band_eV": {"HSE06": 1.03, "DD-r²SCAN": 1.31, "HISS": 1.44, "r²SCAN": 0.62}, "distance_between_the_minima_u½Å": {"HSE06": 1.8, "DD-r²SCAN": 1.84, "HISS": 1.94, "r²SCAN": 0.69}, "longest_move_of_an_atom_Å": {"HSE06": 0.18, "DD-r²SCAN": 0.18, "HISS": 0.21, "r²SCAN": 0.07}, "part_of_each_relaxation_energy_from_ions_beyond_the_cell_eV": 0.14, "states": [{"charge": -1, "net_spin_μB": 2, "structure_in_HSE06": "One Li lies on a 4-fold site of Ga, with 4 N at 1.94 to 2.28 Å. One Zn lies on a 4-fold site of Ga, with 4 N at 2.00 to 2.03 Å. Those two atoms are 3.30 Å apart.", "relaxation_is_a_rough_one_from_an_extended_curve_in": "HSE06 and DD-r²SCAN", "relaxation_energy_eV": {"HSE06": 0.55, "DD-r²SCAN": 0.64, "HISS": 0.79, "r²SCAN": 0.2}, "phonon_energy_meV": {"HSE06": 35, "DD-r²SCAN": 36, "HISS": 37, "r²SCAN": 31}, "Huang_Rhys_factor": {"HSE06": 13.0, "DD-r²SCAN": 15.0, "HISS": 19.0, "r²SCAN": 3.3}}, {"charge": -2, "net_spin_μB": 1, "structure_in_HSE06": "One Li lies on a 4-fold site of Ga, with 4 N at 1.97 to 2.34 Å. One Zn lies on a 4-fold site of Ga, with 4 N at 1.99 to 2.05 Å. Those two atoms are 3.31 Å apart.", "relaxation_energy_eV": {"HSE06": 0.76, "DD-r²SCAN": 0.8, "HISS": 0.9, "r²SCAN": 0.23}, "phonon_energy_meV": {"HSE06": 43, "DD-r²SCAN": 43, "HISS": 44, "r²SCAN": 40}, "Huang_Rhys_factor": {"HSE06": 16.0, "DD-r²SCAN": 17.0, "HISS": 19.0, "r²SCAN": 3.8}}], "electron_capture": {"reaction": "Li_Ga–Zn_Ga(-1) + e⁻ → Li_Ga–Zn_Ga(-2)", "centre": "repulsive", "energy_released_eV": {"HSE06": 2.19, "DD-r²SCAN": 2.38, "HISS": 2.62, "r²SCAN": 1.74}, "barrier_rests_on_an_extended_curve_in": "HSE06, DD-r²SCAN, HISS and r²SCAN", "Marcus's_barrier_eV": {"HSE06": 0.89, "DD-r²SCAN": 0.95, "HISS": 0.93, "r²SCAN": "over 2.5"}, "emitted_light_eV": {"HSE06": 1.43, "DD-r²SCAN": 1.58, "HISS": 1.72, "r²SCAN": 1.51}, "its_width_at_0_K_eV": {"HSE06": 0.45, "DD-r²SCAN": 0.46, "HISS": 0.49, "r²SCAN": 0.31}, "absorbed_light_that_frees_the_carrier_eV": {"HISS": 3.41, "r²SCAN": 1.94}, "doubts_on_the_cross_section": "The coupling along the line is very weak, as it is where symmetry forbids it, so other vibrations, or a band just past the edge, may carry the capture.", "direct_multiphonon_cross_section_at_300_K_cm²": {"HSE06": "under 1e-24", "DD-r²SCAN": "under 1e-24", "HISS": "under 1e-24", "r²SCAN": "under 1e-24"}, "in_HSE06": {"coupling_eV_per_u½Å": 0.0021, "coupling_taken_at": "Li_Ga–Zn_Ga(-1)", "Sommerfeld_factor_at_300_K": 0.034}}, "hole_capture": {"reaction": "Li_Ga–Zn_Ga(-2) + h⁺ → Li_Ga–Zn_Ga(-1)", "centre": "attractive", "energy_released_eV": {"HSE06": 1.03, "DD-r²SCAN": 1.31, "HISS": 1.44, "r²SCAN": 0.62}, "barrier_rests_on_an_extended_curve_in": "HSE06, DD-r²SCAN, HISS and r²SCAN", "Marcus's_barrier_eV": {"HSE06": 0.05, "DD-r²SCAN": 0.12, "HISS": 0.1, "r²SCAN": 0.19}, "emitted_light_eV": {"HISS": 0.65, "r²SCAN": 0.42}, "its_width_at_0_K_eV": {"HISS": 0.43, "r²SCAN": 0.28}, "absorbed_light_that_frees_the_carrier_eV": {"HSE06": 1.78, "DD-r²SCAN": 2.11, "HISS": 2.34, "r²SCAN": 0.85}, "doubts_on_the_cross_section": "A value over 3.2e-14 cm² passes what s-wave scattering allows at 300 K, so it only shows that the capture is very fast.", "direct_multiphonon_cross_section_at_300_K_cm²": {"HSE06": 1.3e-13, "DD-r²SCAN": 2.1e-14, "HISS": 4.9e-14, "r²SCAN": 1.4e-14}, "its_range_among_the_hybrids_in_decades": 0.8, "in_HSE06": {"coupling_eV_per_u½Å": 0.084, "coupling_taken_at": "Li_Ga–Zn_Ga(-1)", "Sommerfeld_factor_at_300_K": 23.0, "coefficient_at_300_K_cm³_per_s": 1.3e-06, "cross_section_cm²": {"150 K": 1.8e-13, "450 K": 1.3e-13}, "its_activation_energy_near_300_K_eV": 0.0}}, "agreement_between_methods": {"the_level_lies": {"in the gap's lower half": "HSE06, DD-r²SCAN, HISS and r²SCAN"}, "the_lower_barrier_on_the_curves_is": {"the hole's": "HSE06, DD-r²SCAN, HISS and r²SCAN"}, "the_electron's_capture_is": {"inverted": "HSE06, DD-r²SCAN, HISS and r²SCAN"}, "the_hole's_capture_is": {"inverted": "HSE06, DD-r²SCAN, HISS and r²SCAN"}, "range_of_λ_among_the_hybrids_as_percent_of_its_mean": 26}, "atoms_in_HSE06": {"orbital_that_takes_the_carrier": "By Löwdin's projections at x = 0.5 and one k-point, which can make like atoms differ, it has 61% on N7 (mostly p), 6% on N8 (mostly p) and 5% on N9 (mostly p), and 6% on the half of the atoms that is furthest from the defect.", "bonds_and_near_distances_that_change_most_Å_from_-1_to_-2": ["N7–Li1 2.280 → 1.969", "N3–Li1 2.191 → 2.344", "N7–Ga1 1.953 → 1.886", "N7–Ga2 1.953 → 1.887", "Ga3–N7 1.952 → 1.888", "N1–Li1 1.936 → 1.985"], "columns": "atom | place at x = 0, in Å from the defect's middle | move to x = 1, in Å | moments at x = 0 and 1, in μB | Bader charges likewise", "nearest_atoms": ["Li1 | 0.87 -0.50 -1.31 | -0.12 0.07 -0.12 | 0.04 0.02 | 0.88 0.87", "Zn1 | -0.87 0.50 1.31 | 0.00 0.00 -0.01 | 0.04 0.03 | 1.13 1.13", "N1 | 0.76 -2.34 -1.90 | 0.01 -0.01 -0.01 | 0.03 0.02 | -1.74 -1.74", "N2 | 2.41 0.52 -1.90 | 0.02 -0.01 -0.01 | 0.04 0.02 | -1.74 -1.74", "N3 | 0.82 -0.47 0.88 | 0.00 0.00 0.04 | 0.69 0.71 | -1.29 -1.27", "N4 | -2.48 -0.49 0.68 | 0.00 0.01 -0.01 | 0.00 0.00 | -1.68 -1.68", "N5 | -0.81 2.40 0.68 | -0.01 0.00 -0.01 | 0.00 0.00 | -1.68 -1.68", "N6 | -0.81 0.47 3.35 | -0.01 0.00 0.01 | 0.07 0.05 | -1.65 -1.66", "N7 | -1.02 0.59 -1.97 | 0.12 -0.07 0.06 | 0.70 0.01 | -1.29 -1.74", "Ga1 | -2.46 -0.49 -1.22 | 0.07 0.06 -0.03 | 0.02 0.00 | 1.69 1.68", "Ga2 | -0.80 2.38 -1.23 | -0.01 -0.10 -0.03 | 0.02 0.00 | 1.69 1.68", "Ga3 | -0.81 0.47 -3.91 | -0.01 0.01 0.11 | 0.02 0.00 | 1.69 1.67", "N8 | -4.02 0.47 -1.91 | -0.02 0.00 0.01 | 0.04 0.00 | -1.68 -1.70", "N9 | -2.42 3.24 -1.91 | -0.01 0.01 0.01 | 0.04 0.00 | -1.68 -1.70"]}, "curves_in_HSE06": {"columns": "x | Q in u½Å | the cell's energy in eV above its own minimum, of Li_Ga–Zn_Ga(-1) | of Li_Ga–Zn_Ga(-2). Brackets mark a point that the curve leaves out, as one charge's electrons are changing their state there or before it, and a dash one that wasn't obtained.", "points": ["-2.36 | -4.24 | 2.589 | –", "-1.72 | -3.09 | 1.393 | –", "-1.12 | -2.02 | 0.598 | –", "-0.55 | -0.99 | 0.146 | (1.070)", "0.00 | 0.00 | 0.000 | 0.614", "0.25 | 0.45 | 0.029 | 0.357", "0.50 | 0.90 | 0.112 | 0.164", "0.75 | 1.35 | 0.237 | 0.042", "1.00 | 1.80 | (0.351) | 0.000", "1.46 | 2.62 | (0.555) | 0.159", "1.88 | 3.38 | (1.025) | 0.630", "2.28 | 4.09 | – | 1.438", "2.65 | 4.77 | – | 2.650"]}, "host_crystal": {"primitive_cell_Å": ["3.1839 0.0000 0.0000", "-1.5920 2.7574 0.0000", "0.0000 0.0000 5.1846"], "supercell_matrix": [[3, -1, 1], [-2, -3, 2], [1, -2, -2]], "nearest_image_Å": 12.6, "means_over_directions_in_r²SCAN": {"optical_permittivity": 5.43, "static_permittivity": 9.95, "mean_longitudinal_optical_phonon_meV": 91}, "masses_of_one_band_and_valley_in_HSE06": {"electron": {"density_of_states": 0.2, "harmonic_mean": 0.2}, "hole": {"density_of_states": 1.4, "harmonic_mean": 0.51}}}, "notes_on_the_results": {"notes_with_values_in_HSE06_unless_they_name_another_method": ["In the search for starts this pair at -2 lay above its separated parts at every Fermi level, so there it isn't bound, and would last only while they can't move."]}, "run_times": ["HSE06 relaxation and search for lower electronic states in our DFT code, 3 runs (156 atoms): 24 to 38 s each on one H100.", "HSE06 in our DFT code: both charges' relaxations, the points of both curves, and the searches for lower electronic states (156 atoms): 198 s on one H100.", "HSE06 relaxation of the perfect supercell, and band edges in the primitive cell, in our DFT code (156 atoms): 19 s on one H200.", "HSE06 electron–phonon couplings with the band edges in our DFT code (156 atoms): 177 s on one H100.", "DD-r²SCAN in our DFT code: both charges' relaxations, the points of both curves, and the searches for lower electronic states (156 atoms): 230 s on one H100.", "DD-r²SCAN relaxation of the perfect supercell, and band edges in the primitive cell, in our DFT code (156 atoms): 17 s on one H200.", "HISS in our DFT code: both charges' relaxations, the points of both curves, and the searches for lower electronic states (156 atoms): 266 s on one H100.", "HISS relaxation of the perfect supercell, and band edges in the primitive cell, in our DFT code (156 atoms): 28 s on one H200.", "r²SCAN in our DFT code: both charges' relaxations, the points of both curves, and the searches for lower electronic states (156 atoms): 1,312 s on 32 vCPUs (Intel Xeon Platinum 8488C).", "r²SCAN relaxation of the perfect supercell, and band edges in the primitive cell, in our DFT code (156 atoms): 12 s on one H200."]}